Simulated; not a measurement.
{"formula": "Sr3BiMn2Ti2O12", "space_group": "C2/m", "property": "magnetic ordering temperature, exchange couplings and magnons", "method": {"name": "r²SCAN+U (U = 1.7 eV on Mn and 1.4 eV on Ti) fit to collinear orders' energies, with a classical Monte Carlo", "program": "The DFT code and UppASD 6.0.2", "known_error": "On oxides and fluorides with a U it was mostly too low, and came within a quarter of the measured ordering temperature for 7 of 9 in our first test but only 1 of 11 in a second, where it gave 0.1 to 2 times the measured one, and it was far too high for a ferromagnetic iodide."}, "notes": ["These values belong to the calculated collinear order, which may well not be the real one, and another order would have others.", "The couplings are from the energies of collinear orders, with the relaxed crystal held. 15 runs were made, in cells of up to 80 atoms. The k-meshes have 12 to 24 points.", "The Curie–Weiss temperature is much rougher than an ordering temperature, and can have the wrong sign where couplings compete.", "A coupling's neighbours are the number of such pairs that an atom of its first site has, on average.", "With the same couplings, quantum spins S would have mean-field and Curie–Weiss temperatures (S + 1)/S times as large as these classical ones.", "With a U the couplings and magnons may still be too strong. Classical spins order too low, which can hide that in the temperature.", "The values leave out spin–orbit coupling.", "The remaining notes are on the crystal's structure and ground state.", "In our tests on oxides, the gap in r²SCAN with a U missed measured ones by 0.5 eV on average, and was about as often too wide as too narrow.", "r²SCAN+U can choose the wrong magnetic order, or give one to a crystal that really has none."], "caution": "Some of these results are doubtful; see the notes after them.", "values": {"neel_temperature_K": null, "mean_field_temperature_K": null, "curie_weiss_temperature_K": 801, "model_keeps_the_order": null, "magnon_bandwidth_meV": null, "mean_spins_with_what_they_induce_μB": {"Mn": 3.5}, "chief_couplings": [{"pair": "Mn–Mn", "distance_Å": 3.81, "neighbours": 2, "spins": "opposed", "J_meV": 12.9}, {"pair": "Mn–Mn", "distance_Å": 3.97, "neighbours": 1, "spins": "parallel", "J_meV": 218.3}, {"pair": "Mn–Mn", "distance_Å": 5.44, "neighbours": 2, "spins": "parallel", "J_meV": -16.4}, {"pair": "Mn–Mn", "distance_Å": 5.52, "neighbours": 4, "spins": "opposed", "J_meV": -9.7}, {"pair": "Mn–Mn", "distance_Å": 6.69, "neighbours": 1, "spins": "parallel", "J_meV": 4.0}, {"pair": "Mn–Mn", "distance_Å": 6.73, "neighbours": 2, "spins": "parallel", "J_meV": 12.8}, {"pair": "Mn–Mn", "distance_Å": 6.73, "neighbours": 1, "spins": "parallel", "J_meV": 4.8}]}, "structure": {"cell": {"a": 9.609, "b": 5.442, "c": 9.563, "beta": 110.92}, "sites": [["Sr", "2a", 0, 0, 0], ["Sr", "4i", 0.2463, 0, 0.7445], ["Bi", "2d", 0, 0.5, 0.5], ["Mn", "4i", 0.1277, 0, 0.3764], ["Ti", "4i", 0.378, 0, 0.1262], ["O", "2b", 0, 0.5, 0], ["O", "2c", 0, 0, 0.5], ["O", "4e", 0.25, 0.25, 0], ["O", "4f", 0.25, 0.25, 0.5], ["O", "4i", 0.2699, 0, 0.2605], ["O", "8j", 0.0087, 0.2468, 0.2524]], "relaxed_in": "r²SCAN+U (U = 1.7 eV on Mn and 1.4 eV on Ti)", "starting_structure": "a calculated one from the Materials Project"}, "ground_state": {"method": "r²SCAN+U", "program": "dft", "energy_above_hull_meV_per_atom": 45, "magnetic_order": "antiferromagnetic"}, "notes_on_the_results": {"notes": ["Those differ slightly, which adds to the error of any difference between the runs, and can by itself fail a check.", "They are fitted to E = −Σ J e·e over pairs of unit vectors, so a positive J favours parallel spins. There are 7 couplings, out to 6.7 Å, which take in those of longer bonds. The fit misses the energies by 1.8 meV per spin, where those energies span 290 meV per spin.", "All of one atom's couplings add up to: Mn +233 meV. In such a sum each counts as positive where it favours this order. In the model, parallel spins lie 13 meV per spin above this order, with the structure held.", "Cooled in UppASD, the model ends in a spiral or canted state, 2.2 meV per spin below this order. That gain is 1.9% of the cooled state's energy. In that state the Mn–Mn pairs at 5.44 Å that are parallel in this order have a mean cosine of −0.60, and the Mn–Mn pairs at 6.73 Å that are parallel in this order have a mean cosine of −0.07. The gain is under twice what the fit misses its own energies by, so it doesn't show which state is really lower.", "In a classical Monte Carlo (UppASD) the cooled state orders at 91 K, against 918 K in mean field. Since that state isn't the collinear order that was calculated, neither of its temperatures is given as a value.", "The remaining notes are on the crystal's structure and ground state.", "The crystal's relaxation began in space group R-3m with 20 atoms in the primitive cell, and didn't keep that symmetry.", "Against the structure on which the magnetic orders were first compared, the lowest one's relaxation strains the crystal by up to 1.8% and shifts atoms by up to 0.15 Å."]}, "run_times": {"this_property": ["r²SCAN+U single point, 14 runs (spin-polarised): from 12 s (40 atoms, 24 k-points) to 97 s (80 atoms, 16 k-points) on 16 vCPUs, summing to 10 min.", "r²SCAN+U single point (40 atoms, 24 k-points, spin-polarised): 51 s on 16 vCPUs (Intel Xeon).", "UppASD, classical Heisenberg Monte Carlo temperature scan with the model's ground state (4 spins and 26 couplings per cell, supercells of some thousands of spins): 75 s on 16 vCPUs (AMD EPYC).", "Together these used 3.2 vCPU-hours."]}}